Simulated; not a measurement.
{"material": "In₀.₀₆₂₅Ga₀.₉₃₇₅N/Al₀.₅₆₂₅Ga₀.₄₃₇₅N on GaN(0001)", "family": "junctions of wurtzite nitrides and oxides", "design": {"substrate": "GaN", "face": "0001", "first": "In0.0625Ga0.9375N", "second": "Al0.5625Ga0.4375N"}, "junction": "In₀.₀₆₂₅Ga₀.₉₃₇₅N/Al₀.₅₆₂₅Ga₀.₄₃₇₅N on GaN(0001)", "substrate": "GaN", "face": "0001", "method": "VASP. Each layer is strained to the substrate's lattice and relaxed in r²SCAN+rVV10. Its band edges are HSE06's, plus the shift that spin–orbit coupling gives the valence edge in r²SCAN. A superlattice of the two, relaxed in r²SCAN, lines them up. An alloy's conduction edge is the centre of its lowest unfolded valley.", "check_against_measurements": {"summary": "Against ten measured wurtzite junctions, all with GaN or ZnO as one side, changes in the barrier for holes were worse than predicting none. That comes from ScAlN on GaN, which missed a second-hand value (Jin et al., 2020, as quoted by Lonergan et al., 2026) by 0.79 eV. Our DFT code gives the same barrier within 0.01, and the cause is unchecked. Scandium was left out of these rules after that was seen. The other nine missed by 0.07 on average, where their measured barriers average only 0.11 and none is over 0.25, so they miss the bar too. Of four barriers for electrons, two came out at about half the measured value, and one at over twice it. Larger barriers are unchecked, and the gaps weren't scored.", "properties": {"barrier for electrons": {"bar": "missed, with only four measured junctions against the six needed, which were 0.18 eV off on barriers that average 0.33", "least_change_taken_as_resolved": "0.35 eV"}, "barrier for holes": {"bar": "missed, with an error in a change of 0.25 eV, or 0.09 without one junction with scandium, where predicting no change has 0.17 and the bar is half of that", "least_change_taken_as_resolved": "0.35 eV"}}, "failed": {"barrier for holes, counting one junction with scandium, which was then left out of the family": "an error in a change of 0.25 eV, against a bar of 0.09 and 0.17 for predicting no change"}}, "limits": "The atoms are at rest and the interfaces abrupt. Each layer is taken as coherent and uniform, whether or not it could be grown so. This method's gaps are mostly too small, by up to about 0.3 eV in cubic III–V compounds, 0.5 in cubic II–VI ones and 0.9 in ZnO, so it can close a narrow gap that is really open. On this polar face the layers' polarisation gives them fields. The barriers are the steps at the interfaces, without those. An alloy's small cell can split its top valence bands without any strain, which lifts its valence edge. The small cell also mixes the valleys, so the conduction edge can lie 0.3 eV above the cell's lowest level, and is then uncertain by about 0.1. The line-up is the mean over two cuts of the alloy's cell, of which the first is shown.", "definition": "A barrier is the step in energy that a carrier meets in passing from the first layer into the second, as the mean of the superlattice's two interfaces. For electrons it is the second layer's conduction edge less the first's, and for holes the first layer's valence edge less the second's.", "barriers_eV": {"HSE06": {"electrons": 0.826, "holes": 0.427}, "HSE06 with spin–orbit coupling": {"electrons": 0.826, "holes": 0.429}}, "alignment_as_calculated": "of type I, with both carriers in the first layer", "fields_along_0001_in_the_superlattices_layers_MV_per_cm": [-3.1, 3.0], "first_layer": {"material": "In0.0625Ga0.9375N", "cell": "one special quasirandom structure of 32 atoms", "unstrained_a_by_Vegards_law_A": 3.204, "mean_strain_in_plane_percent": -0.69, "strain_along_growth_axis_percent": 0.42, "mean_tensile_stress_in_plane_GPa": -3.1, "mean_bond_lengths_A": {"Ga–N": 1.945, "In–N": 2.089}, "band_gap_eV": {"HSE06": 2.964, "HSE06 with spin–orbit coupling": 2.962}, "HSE06_valleys_above_conduction_edge_eV": {"Γ": [0.0], "U": [2.26, 2.26, 2.26], "K": [3.16], "M": [3.35, 3.35, 3.35]}, "r2SCAN_splitting_of_top_two_valence_bands_by_strain_and_the_cells_low_symmetry_eV": 0.008, "structure_before_relaxing": {"cell_A": [[6.364, 0.0, 0.0], [-3.182, 5.511, 0.0], [0.0, 0.0, 10.471]], "symbols": ["In", "N", "Ga", "N", "Ga", "N", "Ga", "N", "Ga", "N", "Ga", "N", "Ga", "N", "Ga", "N", "Ga", "N", "Ga", "N", "Ga", "N", "Ga", "N", "Ga", "N", "Ga", "N", "Ga", "N", "Ga", "N"], "positions_A": [[0.0, 1.837, 1.309], [0.0, 1.837, 3.272], [1.591, 0.919, 3.927], [1.591, 0.919, 0.654], [0.0, 1.837, 6.544], [0.0, 1.837, 8.508], [1.591, 0.919, 9.162], [1.591, 0.919, 5.89], [-1.591, 4.593, 1.309], [-1.591, 4.593, 3.272], [0.0, 3.674, 3.927], [0.0, 3.674, 0.654], [-1.591, 4.593, 6.544], [-1.591, 4.593, 8.508], [0.0, 3.674, 9.162], [0.0, 3.674, 5.89], [3.182, 1.837, 1.309], [3.182, 1.837, 3.272], [4.773, 0.919, 3.927], [4.773, 0.919, 0.654], [3.182, 1.837, 6.544], [3.182, 1.837, 8.508], [4.773, 0.919, 9.162], [4.773, 0.919, 5.89], [1.591, 4.593, 1.309], [1.591, 4.593, 3.272], [3.182, 3.674, 3.927], [3.182, 3.674, 0.654], [1.591, 4.593, 6.544], [1.591, 4.593, 8.508], [3.182, 3.674, 9.162], [3.182, 3.674, 5.89]]}, "structure_after_relaxing": {"cell_A": [[6.364, 0.0, 0.0], [-3.182, 5.511, 0.0], [0.0, 0.0, 10.472]], "symbols": ["In", "N", "Ga", "N", "Ga", "N", "Ga", "N", "Ga", "N", "Ga", "N", "Ga", "N", "Ga", "N", "Ga", "N", "Ga", "N", "Ga", "N", "Ga", "N", "Ga", "N", "Ga", "N", "Ga", "N", "Ga", "N"], "positions_A": [[0.0, 1.837, 1.336], [-0.0, 1.837, 3.447], [1.608, 0.909, 3.969], [1.684, 0.865, 0.591], [0.0, 1.837, 6.544], [0.0, 1.837, 8.511], [1.604, 0.911, 9.129], [1.599, 0.914, 5.917], [-1.582, 4.598, 1.297], [-1.587, 4.595, 3.269], [-0.0, 3.694, 3.969], [0.0, 3.781, 0.591], [-1.599, 4.588, 6.548], [-1.602, 4.587, 8.492], [-0.0, 3.69, 9.129], [0.0, 3.684, 5.917], [3.182, 1.827, 1.297], [3.182, 1.832, 3.269], [4.756, 0.909, 3.969], [4.68, 0.865, 0.591], [3.182, 1.846, 6.548], [3.182, 1.85, 8.492], [4.76, 0.911, 9.129], [4.765, 0.914, 5.917], [1.582, 4.598, 1.297], [1.587, 4.595, 3.269], [3.182, 3.674, 3.913], [3.182, 3.674, 0.661], [1.599, 4.588, 6.548], [1.602, 4.587, 8.492], [3.182, 3.674, 9.166], [3.182, 3.674, 5.872]]}}, "second_layer": {"material": "Al0.5625Ga0.4375N", "cell": "one special quasirandom structure of 32 atoms", "unstrained_a_by_Vegards_law_A": 3.137, "mean_strain_in_plane_percent": 1.43, "strain_along_growth_axis_percent": -0.57, "mean_tensile_stress_in_plane_GPa": 6.7, "mean_bond_lengths_A": {"Al–N": 1.907, "Ga–N": 1.958}, "band_gap_eV": {"HSE06": 4.216, "HSE06 with spin–orbit coupling": 4.217}, "HSE06_valleys_above_conduction_edge_eV": {"Γ": [0.0], "U": [1.55, 1.55, 1.56], "K": [2.13], "M": [2.16, 2.17, 2.17]}, "r2SCAN_splitting_of_top_two_valence_bands_by_strain_and_the_cells_low_symmetry_eV": 0.149, "structure_before_relaxing": {"cell_A": [[6.364, 0.0, 0.0], [-3.182, 5.511, 0.0], [0.0, 0.0, 10.038]], "symbols": ["Al", "N", "Al", "N", "Ga", "N", "Al", "N", "Ga", "N", "Al", "N", "Al", "N", "Ga", "N", "Al", "N", "Ga", "N", "Al", "N", "Ga", "N", "Ga", "N", "Al", "N", "Al", "N", "Ga", "N"], "positions_A": [[0.0, 1.837, 1.255], [0.0, 1.837, 3.137], [1.591, 0.919, 3.764], [1.591, 0.919, 0.627], [0.0, 1.837, 6.274], [0.0, 1.837, 8.156], [1.591, 0.919, 8.783], [1.591, 0.919, 5.646], [-1.591, 4.593, 1.255], [-1.591, 4.593, 3.137], [0.0, 3.674, 3.764], [0.0, 3.674, 0.627], [-1.591, 4.593, 6.274], [-1.591, 4.593, 8.156], [0.0, 3.674, 8.783], [0.0, 3.674, 5.646], [3.182, 1.837, 1.255], [3.182, 1.837, 3.137], [4.773, 0.919, 3.764], [4.773, 0.919, 0.627], [3.182, 1.837, 6.274], [3.182, 1.837, 8.156], [4.773, 0.919, 8.783], [4.773, 0.919, 5.646], [1.591, 4.593, 1.255], [1.591, 4.593, 3.137], [3.182, 3.674, 3.764], [3.182, 3.674, 0.627], [1.591, 4.593, 6.274], [1.591, 4.593, 8.156], [3.182, 3.674, 8.783], [3.182, 3.674, 5.646]]}, "structure_after_relaxing": {"cell_A": [[6.364, 0.0, 0.0], [-3.182, 5.511, 0.0], [0.0, 0.0, 10.066]], "symbols": ["Al", "N", "Al", "N", "Ga", "N", "Al", "N", "Ga", "N", "Al", "N", "Al", "N", "Ga", "N", "Al", "N", "Ga", "N", "Al", "N", "Ga", "N", "Ga", "N", "Al", "N", "Al", "N", "Ga", "N"], "positions_A": [[0.008, 1.834, 1.248], [0.039, 1.856, 3.154], [1.594, 0.922, 3.758], [1.594, 0.955, 0.634], [0.009, 1.836, 6.264], [0.036, 1.815, 8.214], [1.596, 0.917, 8.791], [1.628, 0.901, 5.65], [-1.592, 4.598, 1.264], [-1.593, 4.593, 3.229], [-0.002, 3.669, 3.766], [-0.003, 3.639, 0.668], [-1.591, 4.597, 6.245], [-1.592, 4.638, 8.152], [-0.004, 3.68, 8.779], [-0.002, 3.709, 5.663], [3.175, 1.836, 1.251], [3.143, 1.86, 3.15], [4.77, 0.926, 3.756], [4.771, 0.957, 0.694], [3.175, 1.838, 6.261], [3.143, 1.815, 8.158], [4.765, 0.919, 8.789], [4.739, 0.904, 5.709], [1.593, 4.589, 1.264], [1.594, 4.55, 3.217], [3.184, 3.667, 3.775], [3.185, 3.636, 0.659], [1.592, 4.587, 6.244], [1.59, 4.594, 8.14], [3.184, 3.674, 8.77], [3.185, 3.669, 5.682]]}}, "superlattice_before_relaxing": {"cell_A": [[6.364, 0.0, 0.0], [-3.182, 5.511, 0.0], [0.0, 0.0, 30.808]], "symbols": ["In", "N", "Ga", "N", "Ga", "N", "Ga", "N", "Ga", "N", "Ga", "N", "Ga", "N", "Ga", "N", "Ga", "N", "Ga", "N", "Ga", "N", "Ga", "N", "Ga", "N", "Ga", "N", "Ga", "N", "Ga", "N", "In", "N", "Ga", "N", "Ga", "N", "Ga", "N", "Ga", "N", "Ga", "N", "Ga", "N", "Ga", "N", "Al", "N", "Al", "N", "Ga", "N", "Al", "N", "Ga", "N", "Al", "N", "Al", "N", "Ga", "N", "Al", "N", "Ga", "N", "Al", "N", "Ga", "N", "Ga", "N", "Al", "N", "Al", "N", "Ga", "N", "Al", "N", "Al", "N", "Ga", "N", "Al", "N", "Al", "N", "Ga", "N", "Ga", "N", "Al", "N"], "positions_A": [[0.0, 1.837, 1.336], [0.0, 1.837, 3.447], [1.608, 0.909, 3.969], [1.684, 0.865, 0.591], [0.0, 1.837, 6.544], [0.0, 1.837, 8.511], [1.604, 0.911, 9.129], [1.599, 0.914, 5.917], [-1.582, 4.598, 1.297], [-1.587, 4.595, 3.269], [-0.0, 3.694, 3.969], [0.0, 3.781, 0.591], [-1.599, 4.588, 6.548], [-1.602, 4.587, 8.492], [-0.0, 3.69, 9.129], [0.0, 3.684, 5.917], [3.182, 1.827, 1.297], [3.182, 1.832, 3.269], [4.756, 0.909, 3.969], [4.68, 0.865, 0.591], [3.182, 1.846, 6.548], [3.182, 1.85, 8.492], [4.76, 0.911, 9.129], [4.765, 0.914, 5.917], [1.582, 4.598, 1.297], [1.587, 4.595, 3.269], [3.182, 3.674, 3.913], [3.182, 3.674, 0.661], [1.599, 4.588, 6.548], [1.602, 4.587, 8.492], [3.182, 3.674, 9.166], [3.182, 3.674, 5.872], [0.0, 1.837, 11.808], [0.0, 1.837, 13.919], [1.608, 0.909, 14.441], [1.684, 0.865, 11.063], [-1.582, 4.598, 11.77], [-1.587, 4.595, 13.741], [-0.0, 3.694, 14.441], [0.0, 3.781, 11.063], [3.182, 1.827, 11.77], [3.182, 1.832, 13.741], [4.756, 0.909, 14.441], [4.68, 0.865, 11.063], [1.582, 4.598, 11.77], [1.587, 4.595, 13.741], [3.182, 3.674, 14.385], [3.182, 3.674, 11.133], [0.008, 1.834, 16.956], [0.039, 1.856, 18.863], [1.594, 0.922, 19.466], [1.594, 0.955, 16.343], [0.009, 1.836, 21.972], [0.036, 1.815, 23.922], [1.596, 0.917, 24.499], [1.628, 0.901, 21.358], [-1.592, 4.598, 16.972], [-1.593, 4.593, 18.937], [-0.002, 3.669, 19.474], [-0.003, 3.639, 16.376], [-1.591, 4.597, 21.953], [-1.592, 4.638, 23.86], [-0.004, 3.68, 24.487], [-0.002, 3.709, 21.371], [3.175, 1.836, 16.959], [3.143, 1.86, 18.859], [4.77, 0.926, 19.464], [4.771, 0.957, 16.402], [3.175, 1.838, 21.969], [3.143, 1.815, 23.866], [4.765, 0.919, 24.497], [4.739, 0.904, 21.417], [1.593, 4.589, 16.972], [1.594, 4.55, 18.926], [3.184, 3.667, 19.483], [3.185, 3.636, 16.367], [1.592, 4.587, 21.952], [1.59, 4.594, 23.848], [3.184, 3.674, 24.478], [3.185, 3.669, 21.39], [0.008, 1.834, 27.022], [0.039, 1.856, 28.929], [1.594, 0.922, 29.532], [1.594, 0.955, 26.409], [-1.592, 4.598, 27.038], [-1.593, 4.593, 29.003], [-0.002, 3.669, 29.54], [-0.003, 3.639, 26.442], [3.175, 1.836, 27.025], [3.143, 1.86, 28.925], [4.77, 0.926, 29.531], [4.771, 0.957, 26.469], [1.593, 4.589, 27.038], [1.594, 4.55, 28.992], [3.184, 3.667, 29.55], [3.185, 3.636, 26.433]]}, "superlattice_after_relaxing": {"cell_A": [[6.364, 0.0, 0.0], [-3.182, 5.511, 0.0], [0.0, 0.0, 30.808]], "symbols": ["In", "N", "Ga", "N", "Ga", "N", "Ga", "N", "Ga", "N", "Ga", "N", "Ga", "N", "Ga", "N", "Ga", "N", "Ga", "N", "Ga", "N", "Ga", "N", "Ga", "N", "Ga", "N", "Ga", "N", "Ga", "N", "In", "N", "Ga", "N", "Ga", "N", "Ga", "N", "Ga", "N", "Ga", "N", "Ga", "N", "Ga", "N", "Al", "N", "Al", "N", "Ga", "N", "Al", "N", "Ga", "N", "Al", "N", "Al", "N", "Ga", "N", "Al", "N", "Ga", "N", "Al", "N", "Ga", "N", "Ga", "N", "Al", "N", "Al", "N", "Ga", "N", "Al", "N", "Al", "N", "Ga", "N", "Al", "N", "Al", "N", "Ga", "N", "Ga", "N", "Al", "N"], "positions_A": [[0.01, 1.839, 1.348], [-0.0, 1.836, 3.46], [1.606, 0.905, 3.973], [1.686, 0.867, 0.585], [-0.001, 1.837, 6.54], [-0.0, 1.838, 8.515], [1.604, 0.911, 9.123], [1.598, 0.912, 5.925], [-1.582, 4.597, 1.292], [-1.589, 4.594, 3.273], [-0.003, 3.693, 3.97], [-0.0, 3.777, 0.589], [-1.599, 4.587, 6.548], [-1.602, 4.586, 8.498], [0.0, 3.69, 9.127], [-0.002, 3.684, 5.923], [3.175, 1.83, 1.314], [3.177, 1.832, 3.286], [4.754, 0.906, 3.967], [4.681, 0.868, 0.644], [3.182, 1.845, 6.545], [3.182, 1.849, 8.495], [4.759, 0.91, 9.123], [4.764, 0.913, 5.921], [1.582, 4.589, 1.304], [1.586, 4.591, 3.28], [3.182, 3.674, 3.917], [3.183, 3.669, 0.652], [1.598, 4.588, 6.545], [1.601, 4.586, 8.495], [3.181, 3.674, 9.161], [3.182, 3.674, 5.88], [-0.0, 1.836, 11.797], [-0.001, 1.834, 13.913], [1.609, 0.912, 14.437], [1.685, 0.865, 11.062], [-1.583, 4.6, 11.765], [-1.588, 4.599, 13.743], [-0.001, 3.693, 14.424], [0.0, 3.783, 11.068], [3.182, 1.826, 11.763], [3.183, 1.832, 13.738], [4.755, 0.914, 14.441], [4.679, 0.865, 11.063], [1.583, 4.6, 11.767], [1.588, 4.6, 13.747], [3.183, 3.673, 14.377], [3.182, 3.675, 11.136], [0.003, 1.839, 16.959], [0.036, 1.86, 18.859], [1.593, 0.925, 19.464], [1.601, 0.952, 16.395], [0.011, 1.837, 21.977], [0.037, 1.816, 23.917], [1.597, 0.917, 24.499], [1.628, 0.902, 21.35], [-1.596, 4.59, 16.982], [-1.595, 4.59, 18.937], [-0.001, 3.67, 19.48], [-0.002, 3.646, 16.372], [-1.589, 4.6, 21.956], [-1.59, 4.64, 23.853], [-0.004, 3.68, 24.491], [-0.001, 3.711, 21.368], [3.18, 1.841, 16.975], [3.146, 1.866, 18.863], [4.772, 0.928, 19.473], [4.764, 0.954, 16.404], [3.174, 1.837, 21.969], [3.143, 1.814, 23.858], [4.766, 0.92, 24.499], [4.739, 0.904, 21.416], [1.596, 4.587, 16.976], [1.596, 4.55, 18.923], [3.185, 3.669, 19.495], [3.184, 3.632, 16.34], [1.591, 4.589, 21.958], [1.589, 4.595, 23.844], [3.185, 3.673, 24.472], [3.185, 3.671, 21.39], [0.009, 1.833, 27.028], [0.039, 1.856, 28.934], [1.607, 0.915, 29.52], [1.593, 0.956, 26.4], [-1.596, 4.596, 27.03], [-1.599, 4.59, 28.982], [-0.001, 3.684, 29.525], [-0.003, 3.636, 26.436], [3.175, 1.838, 27.019], [3.143, 1.865, 28.908], [4.758, 0.917, 29.521], [4.773, 0.958, 26.462], [1.597, 4.587, 27.029], [1.6, 4.547, 28.97], [3.183, 3.667, 29.549], [3.186, 3.633, 26.415]]}, "run_times": ["r²SCAN+rVV10 relaxation of a strained layer in VASP, 2 runs (32 atoms): 1,131 to 2,400 s each on 16 vCPUs (AMD EPYC, Intel Xeon).", "r²SCAN and HSE06 levels of a strained layer in VASP, 2 runs (32 atoms): 1,163 to 2,507 s each on 16 vCPUs (Intel Xeon).", "r²SCAN levels of a strained layer, without and with spin–orbit coupling, in VASP, 2 runs (32 atoms): 733 to 1,528 s each on 16 vCPUs (AMD EPYC, Intel Xeon).", "r²SCAN relaxation of the superlattice in VASP, 2 runs (96 atoms): 2,196 to 2,449 s each on 60 vCPUs (Intel Xeon)."]}